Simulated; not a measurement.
{"formula": "Ca2Zn2Ga", "space_group": "C2/c", "property": "plasma frequency and Fermi velocity", "method": {"name": "r²SCAN", "program": "The DFT code and BoltzTraP2 26.3.1", "known_error": "In our tests on 28 metals, its plasma frequencies missed the measured ones by 13% in the median and were mostly too high, most of all in the magnets Fe and FeSn, at 1.7 and 2.6 times the measured."}, "notes": ["BoltzTraP2 interpolated the bands from 1944 irreducible k-points. The sums over the Fermi surface are at 300 K, without spin–orbit coupling. The plasma frequency is Drude's, unscreened. All electrons are taken to have one mean free path λ, which isn't calculated. Correlations that make electrons heavier are left out."], "structure": {"cell": {"a": 9.676, "b": 5.836, "c": 8.059, "beta": 102.11}, "sites": [["Ca", "8f", 0.1493, 0.1339, 0.15], ["Zn", "8f", 0.1362, 0.3627, 0.5013], ["Ga", "4e", 0, 0.628, 0.25]], "relaxed_in": "r²SCAN", "starting_structure": "a calculated one from the Alexandria database"}, "values": {"plasma_frequency_eV": 3.12, "rms_fermi_velocity_1e5_m_per_s": 4.93, "resistivity_times_mean_free_path_1e-16_ohm_m2": 26.7, "lowest_plasma_frequency_eV": 3.0, "highest_plasma_frequency_eV": 3.32, "resistivity_times_mean_free_path_along_best_axis_1e-16_ohm_m2": 24.5, "resistivity_times_mean_free_path_along_worst_axis_1e-16_ohm_m2": 28.8}, "ground_state": {"method": "r²SCAN", "program": "dft", "energy_above_hull_meV_per_atom": 29, "magnetic_order": "none"}, "notes_on_the_results": {"notes": ["The plasma frequency is 3.32 eV at 18° from a, 3.02 at 18° from the normal to the ab plane and 3.00 along b, with a root mean square of 3.12. On their own k-mesh, these sums have 0.34 states per eV and atom at the Fermi level.", "The resistivity times λ is 24.5 × 10⁻¹⁶ Ω m² at 20° from a, 27.2 along b and 28.8 at 20° from the normal to the ab plane, with a harmonic mean of 26.7.", "The remaining notes are on the crystal's structure and ground state.", "Another structure of this formula, one from Alexandria in space group C2/m, lies 6 meV per atom below the crystal."]}, "run_times": {"this_property": ["r²SCAN single point with band energies, 7 runs (10 atoms, 196 k-points): from 11 s (bands at 93 k-points) to 41 s (bands at 1,944 k-points) on 16 vCPUs (AMD EPYC), summing to 2.2 min.", "BoltzTraP2, band interpolation and Boltzmann transport, 4 runs (10 atoms, 5 bands): from 3 s (93 irreducible k-points) to 17 s (1,944 irreducible k-points) on 4 vCPUs (AMD EPYC), summing to 31 s.", "Together these used 38 vCPU-minutes."]}}